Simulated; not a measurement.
{"title": "A matched pair for the selective deposition of SiGe or Ge: Ge₂H₆, with no inhibitor, on bare SiGe and on SiO₂", "precursor": "Ge₂H₆ [digermane]", "series": ["Selective deposition: Ge₂H₆ [digermane], with no inhibitor, on two surfaces. The first is each member in turn, and the second is amorphous SiO₂ with 4.1 OH per nm²", "Selective deposition: each precursor, with no inhibitor, on two surfaces. The first is bare Si₀.₅Ge₀.₅(100), with buckled dimers (p(2×2)), and the second is amorphous SiO₂ with 4.1 OH per nm²"], "method": "Plane-wave PAW DFT, on periodic slabs. Learned potentials quenched any glass and proposed the poses and paths, and r²SCAN+rVV10 refined the lowest, so it gives the structures, bond lengths and charges. The other functionals' energies are single points on those structures, with hybrids only where the slab has a gap. A lower pose or path may exist, and only a few sorts of first reaction were searched.", "known_errors": "Such calculations failed our test of whether they predict a measured selectivity. A kinetic rule, which we fixed beforehand, turned their energies into a call of growth on one surface, on the other, or with no selectivity. It was right for 22 of 50 published cases (44%), where always saying “no selectivity” is right for 25. Of the 25 selective cases it got 6 and had 3 backwards, and it called 9 of the other 25 selective. Where all the functionals agreed it was right for 19 of 38. On 24 further cases it got 11, as does that same guess. This tests the slabs, the energies and that rule together, and says nothing of any one energy's accuracy. The simpler comparisons of rates that are given here weren't tested themselves, and neither they nor the methods' agreement should be read as a forecast of whether or where a film grows. Each surface is one small, ideal patch, which is taken to stay as it is. A rate is that of the most reactive site that was found, however scarce, so a face with few such sites can seem as reactive as one with many. Steps, grain boundaries, dirt, later reactions, the precursor's decomposition in the gas and the growth of nuclei are left out, so a ratio of first steps' rates isn't a film's selectivity. This method's transition states missed our check against measurements: r²SCAN+rVV10 put 18 of 19, mostly of small molecules on silicon and metals, lower against the gas than experiments do, and was off by 0.38 eV on average (76% of their mean size, or 3.7 decades in a rate at 250 °C), and rev-vdW-DF2 by 0.30 eV (59%). A second check judged r²SCAN+rVV10's mean errors by pass marks that we fixed beforehand. Its measurements are mostly of small molecules, and its desorptions mostly of weakly bound ones, near 200 K. The 55 free-energy barriers to desorption from metals were 22% off, mostly too high, which passes, but is no better than guessing one value for all (rev-vdW-DF2 was 30% off, mostly too low, and misses). Without Au and Ag r²SCAN+rVV10's error is 32%, which would miss. The 31 on bare oxides and graphite were 18% off, which passes (rev-vdW-DF2 was 29% off, and misses). The 20 prefactors of desorption were 1.5 decades off, mostly too high, which only just passes, but is no better than guessing one value for all. The 16 free-energy barriers to a first reaction on metals were 26% off, mostly too low, which misses (rev-vdW-DF2 was 26% off, mostly too low, and misses). The 14 free-energy barriers to a layer's decomposition on metals were 51% off, mostly too high, which misses, and is no better than guessing one value for all (rev-vdW-DF2 was 50% off, and misses). The worst was four times too high, in a perfect layer that left its fragments no free site, and 3 more layers gave no value. The 10 chances that a precursor reacts at a collision were 4.2 decades off, too high in 8, which misses, and is no better than guessing one value for all (rev-vdW-DF2 was 4.0 decades off, too high in 8, and misses). About half of those references are our estimates from the dose that saturates a face, whereas the calculation is for its best site. The 12 chances that H₂ or CH₄ reacts at a collision with a metal were 1.6 decades off, too high in 12, which passes (rev-vdW-DF2 was 1.0 decades off, too high in 10, and passes). The 43 full layers' densities were 27% off, which misses. On metals the outcome was right for 42 of 43 molecules that react on heating, and 18 of 27 that leave whole, which misses. Another 5 of its slowest cases hadn't ended. No rate was checked for a precursor of Mo, Ru or Hf, on a native oxide, or for any precursor on a layer. The SiO₂ slab isn't in its lowest form. The values here count from the slab as it was prepared, unless they say otherwise.", "definitions": "Energies are electronic ones, in eV, with no zero-point term. A binding energy, a top and a reaction energy count from the surface and the molecule apart, and are negative where they lie lower. A reaction's top is its highest saddle, or what stands in for one, and its products may lie higher still. Its barrier is that top above the whole molecule's bound state, as it's given. No barrier was searched between that state and the gas or a path's start, so the desorption barrier is taken as the binding's size. A reaction's values are those of the site where its path was followed, and its product may lie lower at another. A table of the fastest reaction's rates takes each method's own fastest at each temperature. A star marks what is bound to the surface, and ·H a molecule or ligand that has taken up a hydrogen.", "rates": {"about": "Rates are by transition-state theory, from each named method's energies on r²SCAN+rVV10's structures, with a value for each temperature. The spread is the range of the methods' logarithms. rev-vdW-DF2 and optB88-vdW are close kin, so their agreement shows little. Gases are ideal, with their translation, rigid rotation, symmetry number and spin. Calculated vibrations are r²SCAN+rVV10's harmonic ones, of the whole molecule and of the surface's light atoms that it engages. A small imaginary one counts as real, and any under 50 cm⁻¹ is raised to that. Estimated vibrations come from a rule of ours, which turns a gas's rigid motions into soft vibrations and is fitted to calculated ones, so their prefactors are only typical ones. On 919 calculated states, most of them outside that fit, it misses the free energy's thermal part by 12% on average (about 13-fold in a rate at 280 °C), and by far more with bulky ligands, so it's shifted to match a like calculated state where there is one. Every site is taken to cover 0.2 nm², to match the calculated one, to ignore its neighbours and to trap each molecule that strikes it while it's empty. Desorption follows from that by detailed balance. “At once” marks a constant over kT/h, about 10¹³ s⁻¹, where this theory fails and no spread is given. A reaction's rate is how fast an unreacted site is converted for good, if that were its only reaction. A product can fall back until its by-product leaves, or until a further step uses it up, which is assumed to take a second. Only the time that a site spends unreacted is counted, so a rate can exceed that step's. The rate includes the wait for a molecule, so it can't exceed the collisions, and methods that all reach that limit may still differ on the barrier. Tunnelling, other conformers and a weakly bound molecule's free gliding are left out, so the spread isn't the whole error. These are single steps on an ideal face, and not rates of growth.", "celsius": [400, 500, 600], "pressures_Pa": {"precursor": 10}}, "surfaces": {"bare SiGe": {"is": "bare Si₀.₅Ge₀.₅(100), with buckled dimers (p(2×2))", "note": "The alloy is one random arrangement, with each layer half Ge and every dimer Si–Ge, whereas Ge gathers at a real face.", "slab's_band_edges_from_the_vacuum_eV": {"r²SCAN+rVV10": {"highest_filled": -5.3, "lowest_empty": -4.73}, "HSE06-D3(BJ)": {"highest_filled": -5.44, "lowest_empty": -4.52}}}, "SiO₂": {"is": "amorphous SiO₂ with 4.1 OH per nm²", "note": "This is one patch of 1.5 nm² of one glass, whose sites differ from each other and from other patches'. It has strained small rings, and hollows about 5 Å deep.", "slab's_band_edges_from_the_vacuum_eV": {"r²SCAN+rVV10": {"highest_filled": -8.15, "lowest_empty": -1.93}, "HSE06-D3(BJ)": {"highest_filled": -9.09, "lowest_empty": -1.75}}}}, "precursor_on_the_clean_surfaces": {"bare SiGe": {"cell": "1.22 nm², 72 atoms before the gas, 2×2 k-points and 510 eV", "doubts": ["Scissions were searched for within a row of dimers. One across the trough between two rows is given only if a pose fell that way, and its top might be lower, as one molecule's was by 0.25 eV."], "whole_molecule": {"held_by": "1 bond between its H and the face's Si", "shortest_distances_Å": {"its H to the face's Si": 1.75}, "its_most_stretched_bond": "Ge–H, by 7%", "binding_energy_eV": {"r²SCAN+rVV10": -0.71, "rev-vdW-DF2": -0.59, "optB88-vdW": -0.69, "HSE06-D3(BJ)": -0.9, "spread": "0.31 eV (44%)"}, "vibrations": "calculated", "desorption": {"log10_prefactor_per_second_at_500_C": 15.7, "log10_rate_constant_per_second": {"r²SCAN+rVV10": [11.4, 12.0, 12.4], "rev-vdW-DF2": [12.3, 12.8, 13.1], "optB88-vdW": [11.6, 12.1, 12.5], "HSE06-D3(BJ)": [10.0, 10.7, 11.3], "spread": [2.3, 2.1, 1.8]}}}, "fastest_reaction_by_r²SCAN+rVV10_at_500_C": {"equation": "Ge₂H₆ → GeH₂(GeH₃)* + H*", "doubts": ["Some of these results are doubtful; see the notes after them."], "sort": "scission of its Ge–H bond", "lengths_at_its_top_Å": {"Ge–H, parting": 1.68, "Ge–Ge, forming": 3.11, "H–Si, forming": 1.81}, "barrier_eV": {"r²SCAN+rVV10": 0.24, "rev-vdW-DF2": 0.27, "optB88-vdW": 0.3, "HSE06-D3(BJ)": 0.36, "spread": "0.12 eV (50%)"}, "top_eV": {"r²SCAN+rVV10": -0.47, "rev-vdW-DF2": -0.32, "optB88-vdW": -0.39, "HSE06-D3(BJ)": -0.54, "spread": "0.22 eV (47%)"}, "reaction_energy_eV": {"r²SCAN+rVV10": -2.15, "rev-vdW-DF2": -1.81, "optB88-vdW": -1.91, "HSE06-D3(BJ)": -2.26, "spread": "0.45 eV (21%)"}, "vibrations": "calculated", "log10_prefactor_per_second_at_500_C": 11.7, "notes_on_the_results": {"doubts": ["By r²SCAN+rVV10 at 500 °C its product mostly falls back, so its rate rests on the assumed further step, and would be higher if that is quicker."]}}, "log10_rate_of_the_fastest_reaction_per_site_per_second": {"r²SCAN+rVV10": [2.6, 0.8, -0.3], "rev-vdW-DF2": [0.2, -1.2, -1.6], "optB88-vdW": [1.0, -0.7, -1.0], "HSE06-D3(BJ)": [3.3, 1.5, 1.0], "spread": [3.1, 2.7, 2.6]}, "other_reactions": [{"equation": "Ge₂H₆ → GeH₃* + GeH₃*", "r²SCAN+rVV10": {"reaction_energy_eV": -2.19}, "notes_on_the_results": {"doubts": ["No path was found."]}}, {"equation": "Ge₂H₆ → GeH₂* + H* + GeH₃*, in which further bonds part too", "doubts": ["Some of these results are doubtful; see the notes after them."], "r²SCAN+rVV10": {"top_eV": -0.06, "reaction_energy_eV": -2.17}, "notes_on_the_results": {"doubts": ["Another proposed path, which might be lower, came to nothing in DFT.", "Bonds other than its own changed too, and the energies include that."]}}]}, "SiO₂": {"cell": "1.45 nm², 101 atoms before the gas, 1×1 k-points and 540 eV", "whole_molecule": {"held_by": "1 dihydrogen bond between its H and the face's H", "shortest_distances_Å": {"its H to the face's H": 1.8}, "bader_charge_of_the_bound_molecule_e": 0.05, "binding_energy_eV": {"r²SCAN+rVV10": -0.53, "rev-vdW-DF2": -0.52, "optB88-vdW": -0.73, "HSE06-D3(BJ)": -0.71, "ωB97M-V": -0.58, "spread": "0.21 eV (40%)"}, "vibrations": "calculated", "desorption": {"log10_prefactor_per_second_at_500_C": 15.3, "log10_rate_constant_per_second": {"r²SCAN+rVV10": [12.5, 12.9, 13.2], "rev-vdW-DF2": [12.6, 12.9, 13.2], "optB88-vdW": [11.1, 11.6, 12.0], "HSE06-D3(BJ)": [11.2, 11.8, 12.2], "ωB97M-V": [12.2, 12.6, 12.9], "spread": [1.5, 1.3, 1.2]}}}, "fastest_reaction_by_r²SCAN+rVV10_at_500_C": {"equation": "O–H* + Ge₂H₆ → O–GeH₂(GeH₃)* + H₂", "sort": "exchange of its H with the face's O–H", "lengths_at_its_top_Å": {"O–H, parting": 1.7, "Ge–H, parting": 2.03, "H–H, forming": 0.8, "Ge–O, forming": 2.88}, "barrier_eV": {"r²SCAN+rVV10": 1.74, "rev-vdW-DF2": 1.64, "optB88-vdW": 1.67, "HSE06-D3(BJ)": 1.9, "ωB97M-V": 1.83, "spread": "0.26 eV (15%)"}, "top_eV": {"r²SCAN+rVV10": 1.21, "rev-vdW-DF2": 1.11, "optB88-vdW": 0.94, "HSE06-D3(BJ)": 1.19, "ωB97M-V": 1.24, "spread": "0.30 eV (25%)"}, "reaction_energy_with_the_by_product_in_the_gas_eV": {"r²SCAN+rVV10": -0.38, "rev-vdW-DF2": -0.4, "optB88-vdW": -0.57, "HSE06-D3(BJ)": -0.41, "ωB97M-V": -0.39, "spread": "0.19 eV (50%)"}, "desorption_barrier_of_the_by_product_eV": {"r²SCAN+rVV10": 0.01, "rev-vdW-DF2": 0.01, "optB88-vdW": 0.03, "HSE06-D3(BJ)": 0.04, "ωB97M-V": 0.02, "spread": "0.03 eV"}, "vibrations": "calculated", "log10_prefactor_per_second_at_500_C": 11.7}, "log10_rate_of_the_fastest_reaction_per_site_per_second": {"r²SCAN+rVV10": [-9.2, -8.0, -7.0], "rev-vdW-DF2": [-8.5, -7.4, -6.5], "optB88-vdW": [-7.2, -6.2, -5.5], "HSE06-D3(BJ)": [-9.1, -7.9, -7.0], "ωB97M-V": [-9.5, -8.2, -7.2], "spread": [2.3, 2.0, 1.7]}, "other_reactions": [{"equation": "O–H* + Ge₂H₆ → O–GeH₃* + GeH₄", "r²SCAN+rVV10": {"top_eV": 1.57, "reaction_energy_with_the_by_product_in_the_gas_eV": -0.1}}]}}, "comparison": {"about": "These are calculated steps on ideal slabs, and no forecast of whether or where a film grows, even where the methods agree. A rule that we built on such steps called 22 of 50 published cases of selective deposition rightly (44%), where always saying “no selectivity” gets 25. What follows comes from the same states as the rates above. The precursor's uptake is how often an empty site gains it for at least a second. Where the bound molecule stays that long, every collision is assumed to count, less any that a calculated saddle before that state turns back. Otherwise it's the collisions times the chance of its likeliest reaction that leaves its central atom there. It has a range where a product can fall back or carry that atom off, or where the whole molecule, if it ignored its neighbours, would fill most sites but leaves within a second, as the further step that uses that state up takes a second or no time. Where r²SCAN+rVV10 has a by-product leave within that second, its calculated exit is the further step, and gives no range.", "log10_of_the_precursor's_uptake_on_bare SiGe_over_that_on_SiO₂": {"r²SCAN+rVV10": [11.8, "8.8 to 10.7", "6.7 to 9.4"], "rev-vdW-DF2": ["8.7 to 10.5", "6.2 to 9.1", "4.9 to 8.0"], "optB88-vdW": ["8.2 to 9.7", "5.5 to 8.4", "4.5 to 7.4"], "HSE06-D3(BJ)": [12.4, "9.4 to 11.0", "7.9 to 9.7"], "spread": [4.2, 3.9, 3.4]}, "at_500_C": "By r²SCAN+rVV10, on bare SiGe the precursor is taken up by reacting (Ge₂H₆ → GeH₂(GeH₃)* + H*), at about 10^1 s⁻¹, or at about 10^3 s⁻¹ if that product, which can fall back, is used up at once. On bare SiGe a reaction whose path wasn't found could be faster. On SiO₂ the precursor is taken up by reacting (O–H* + Ge₂H₆ → O–GeH₂(GeH₃)* + H₂), at about 10^-8 s⁻¹. Its calculated uptake is at least tenfold faster on bare SiGe by all 4 methods."}, "run_times": {"about": "Measured hours of all the calculations that this pair draws on, most of which other records share. A card is a GPU.", "programs": ["dft", "dft", "PET-MAD-S 1.6.0", "simple-dftd3 1.7"], "r²SCAN+rVV10": {"core_hours": 172.31}, "rev-vdW-DF2": {"core_hours": 12.16}, "optB88-vdW": {"core_hours": 10.94}, "HSE06-D3(BJ)": {"core_hours": 37.68}, "ωB97M-V": {"core_hours": 24.74, "card_hours": 0.01}, "searches, and other runs": {"core_hours": 118.96, "card_hours": 0.16}}}